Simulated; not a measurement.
{"formula": "KLiFe2Br8", "space_group": "P-3", "property": "magnetic ordering temperature, exchange couplings and magnons", "method": {"name": "r²SCAN+U+rVV10 (U = 2.5 eV on Fe) fit to collinear orders' energies, with a classical Monte Carlo", "program": "The DFT code and UppASD 6.0.2", "known_error": "On oxides and fluorides with a U it was mostly too low, and came within a quarter of the measured ordering temperature for 7 of 9 in our first test but only 1 of 11 in a second, where it gave 0.1 to 2 times the measured one, and it was far too high for a ferromagnetic iodide."}, "notes": ["The couplings are from the energies of collinear orders, with the relaxed crystal held. 13 runs were made, in cells of up to 24 atoms. The k-meshes have 12 to 24 points.", "The Curie–Weiss temperature is much rougher than an ordering temperature, and can have the wrong sign where couplings compete.", "A coupling's neighbours are the number of such pairs that an atom of its first site has, on average.", "With the same couplings, quantum spins S would have mean-field and Curie–Weiss temperatures (S + 1)/S times as large as these classical ones.", "With a U the couplings and magnons may still be too strong. Classical spins order too low, which can hide that in the temperature.", "The remaining notes are on the crystal's structure and ground state.", "In our tests on five chlorides and bromides, the gap in r²SCAN with a U was up to 1.5 eV too narrow.", "r²SCAN+U+rVV10 can choose the wrong magnetic order, or give one to a crystal that really has none."], "caution": "Some of these results are doubtful; see the notes after them.", "values": {"neel_temperature_K": 3.7, "mean_field_temperature_K": 13, "curie_weiss_temperature_K": -37, "model_keeps_the_order": true, "magnon_bandwidth_meV": null, "mean_spins_with_what_they_induce_μB": {"Fe": 5.0}, "chief_couplings": [{"pair": "Fe–Fe", "distance_Å": 6.0, "neighbours": 3, "spins": "67% opposed", "J_meV": -0.41}, {"pair": "Fe–Fe", "distance_Å": 6.1, "neighbours": 3, "spins": "67% opposed", "J_meV": -0.95}, {"pair": "Fe–Fe", "distance_Å": 6.63, "neighbours": 6, "spins": "67% opposed", "J_meV": -0.93}]}, "structure": {"cell": {"a": 6.629, "c": 9.371}, "sites": [["K", "1a", 0, 0, 0], ["Li", "1b", 0, 0, 0.5], ["Fe", "2d", "1/3", "2/3", 0.2534], ["Br", "2d", "1/3", "2/3", 0.0031], ["Br", "6g", -0.0045, 0.324, 0.326]], "relaxed_in": "r²SCAN+U+rVV10 (U = 2.5 eV on Fe)", "starting_structure": "a calculated one from the Alexandria database"}, "ground_state": {"method": "r²SCAN+U+rVV10", "program": "dft", "energy_above_hull_meV_per_atom": 21, "magnetic_order": "antiferromagnetic"}, "notes_on_the_results": {"notes": ["They are fitted to E = −Σ J e·e over pairs of unit vectors, so a positive J favours parallel spins. There are 6 couplings, out to 9.4 Å, which take in those of longer bonds. Of the couplings, 3 are too small to tell from none, and taken as none. The fit misses the energies by 0.23 meV per spin, where those energies span 6.7 meV per spin. So large a misfit could hide weak couplings that matter, so the results are rough.", "All of one atom's couplings add up to: Fe +3.22 meV. In such a sum each counts as positive where it favours this order. In the model, parallel spins lie 6.4 meV per spin above this order, with the structure held.", "Cooled in UppASD, the model ends in a spiral or canted state, 0.03 meV per spin below this order. That gain is only 2.0% of the cooled state's energy. In that state the Fe–Fe pairs at 6.63 Å that are parallel in this order have a mean cosine of +0.50, and the Fe–Fe pairs at 6.63 Å that are opposed in this order have a mean cosine of −0.87. That is so near to this order that it counts as the same.", "In one direction its order has next to no stiffness, since its layers or chains are hardly coupled or since couplings cancel, and a lone layer or chain of such spins never quite orders. So the Monte Carlo's figure is only an estimate: the temperature at which the order spreads across the finite sample that was simulated, or across one of its layers. Whether and where the real crystal orders would depend on its anisotropy and on quantum fluctuations, which are left out. Couplings that oppose this order cancel 50% of those that favour it. The Monte Carlo's figure is sensitive to errors in that share.", "Since this order isn't stable in the model, it has no magnons."]}, "run_times": {"this_property": ["r²SCAN+U+rVV10 single point, 11 runs (24 atoms, 12 k-points, spin-polarised): 5 to 25 s each on 16 vCPUs (Intel Xeon), summing to 2.2 min.", "r²SCAN+U+rVV10 single point, 2 runs (12 atoms, 24 k-points, spin-polarised): 26 to 34 s each on 4 vCPUs (Intel Xeon).", "UppASD, classical Heisenberg Monte Carlo temperature scan with the model's ground state (4 spins and 24 couplings per cell, supercells of some thousands of spins): 64 s on 16 vCPUs (AMD EPYC).", "Together these used 57 vCPU-minutes."]}}